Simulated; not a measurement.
{"formula": "BiTeI", "space_group": "P3m1", "property": "the electronic and static permittivities, Born charges and optical vibrations at Γ", "method": {"name": "the dielectric response, starting from the crystal as relaxed in PBE0", "program": "our DFT code", "run_in": "PBE0", "by_quantity": ["birefringence: PBE0, of the electrons alone, at long wavelengths; in size", "refractive index: PBE0, of the electrons alone, at long wavelengths"], "in_general": "Perturbation theory gives the electronic permittivity and, except in most magnets, the Born charges. Where it can't take the ground state's functional, another stands in. Harmonic vibrations give the ions' part. Against measurements, r²SCAN's electronic permittivity was typically 5% off (HSE06's 2%), at worst 31% high or 66% low, and the top frequency 3%. Across 120 crystals, r²SCAN's static permittivity was typically 4% off below 20, and 21% above. Our DFT code gives the electrons' response and force constants. A repeat uses VASP. Our own scripts take slopes where runs give only forces or Berry phases, impose symmetry and sum rules, find the modes, and apply Gonze and Lee's formulas.", "caveats": ["Our DFT code calculated the response to a field and the vibrations at Γ by perturbation theory in PBE0, for the relaxed crystal. The field's k-mesh was a little too coarse. So the response is corrected by two thirds of the change that r²SCAN shows from that mesh to a converged one, since HSE06's electronic permittivity changed by about that share in our tests.", "It is sometimes given in P3, a subgroup of this structure's P3m1."]}, "structure": {"cell": {"a": 4.382, "c": 7.419}, "sites": [["Bi", "1a", 0, 0, 0], ["Te", "1b", "1/3", "2/3", 0.2258], ["I", "1c", "2/3", "1/3", 0.7205]], "relaxed_in": "PBE0", "starting_structure": "a calculated one from the Materials Project"}, "values": {"electronic_permittivity": 8.68, "static_permittivity": 25.2, "refractive_index": 2.947, "birefringence": 0.972, "lowest_optical_vibration_at_Γ_in_cm⁻¹": 58, "highest_vibration_at_Γ_without_the_longitudinal_shift_in_cm⁻¹": 154, "highest_vibration_at_Γ_with_the_longitudinal_shift_in_cm⁻¹": 157}, "notes_on_the_results": {"notes": ["Our DFT code calculated the response to a field and the vibrations at Γ by perturbation theory in PBE0, for the relaxed crystal. The field's k-mesh was a little too coarse. So the response is corrected by two thirds of the change that r²SCAN shows from that mesh to a converged one, since HSE06's electronic permittivity changed by about that share in our tests. Uncorrected, its mean is 8.59.", "Electronic permittivity ε∞, with the ions held: 10.46 in the plane of a and b and 5.12 along c, with a mean of 8.68. Well below the gap and above the vibrations, the mean gives a refractive index of 2.947, and the birefringence is 0.972, with the lower index for a field along c.", "Born charges in e, as means over directions: Bi +4.24 (principal values +1.39, +5.67 and +5.67), Te −2.01 (principal values −2.92, −2.92 and −0.18), I −2.24 (principal values −2.75, −2.75 and −1.21). For a shift and a field along c they are +1.39, −0.18 and −1.21.", "Static permittivity, with the ions free and the cell held: 34.9 in the plane of a and b and 5.75 along c, with a mean of 25.2. Of the 16.5 that the ions add to the mean, 13.9 comes from the vibration at 58 cm⁻¹ (kinetic energy 65% I and 35% Bi) and 2.39 from that at 109 cm⁻¹ (72% Te and 20% Bi). The polar vibrations' mean frequency, weighted by what each adds and taken over inverse squares, is 61 cm⁻¹.", "Optical vibrations at Γ, without the longitudinal shift, in cm⁻¹: 58* (×2), 99*, 109* (×2), 154*. Those marked * are infrared-active. The lowest one's kinetic energy is 65% I and 35% Bi, and the highest one's 49% Te and 48% Bi. With the field that a long polar wave brings, the highest frequency in any direction is 157 cm⁻¹."]}, "run_times": {"this_calculation": ["Our DFT code, PBE0 DFPT Γ-point phonons with their ground state (3 atoms, 144 k-points): 2.2 min on 32 vCPUs (Intel Xeon).", "Our DFT code, PBE0 single point (3 atoms, 48 k-points): 66 s on 16 vCPUs (Intel Xeon).", "Our DFT code, PBE0 DFPT permittivity and Born charges with their ground state (3 atoms, 48 k-points): 43 s on 16 vCPUs (Intel Xeon).", "Our DFT code, PBE0 DFPT permittivity and Born charges with their ground state (3 atoms, 196 k-points): 2.9 min on 32 vCPUs (Intel Xeon).", "Our DFT code, r²SCAN DFPT permittivity and Born charges with their ground state, 3 runs (3 atoms): from 25 s (48 k-points) to 4.9 min (144 k-points, 600-point k-mesh for the field's response in a reduced basis) on 4 vCPUs (Intel Xeon), summing to 7.5 min.", "Together these used 3.7 vCPU-hours."]}}